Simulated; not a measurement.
{"formula": "CaSc2Zn9", "space_group": "R-3m", "property": "orbital make-up of the electronic states", "method": {"name": "r²SCAN, with Löwdin's projections of the states", "program": "our DFT code", "known_error": "In our tests on 61 crystals, our DFT code and VASP agreed within 0.05 eV on a centre and 1 point on a share nine times in ten, but another choice of orbitals often changes a share by 10 to 60% of itself, and typically moves a centre by 0.1 eV, or by 0.3 for an early metal's d and 0.7 for a metal's p."}, "notes": ["Our DFT code projects the states on free atoms' orbitals, made orthogonal by Löwdin's method, and our own script averages over energy, so counts and shares are approximate.", "A shell's centre is the mean energy of the middle 80% of its filled states, over all its element's atoms, and its marks are the means around their 10% and 90% points. Its count includes its share of the bonds, so a formally empty shell has one too.", "In our tests against measurement (in arXiv:1505.05245 and arXiv:2007.11150), r²SCAN put the d states of Zn and Cd 1.6 to 3.2 eV too high.", "Energies are from the Fermi level, and states are counted down to −17 eV. A shell may have gaps between its marks, so its centre is a mean and needn't be a level. Weight in a distant band can pull a mark far out, and the centre too.", "Densities of states are of both spins, and are converged to about 5%, except beside narrow peaks and in dips. Those at the Fermi level are averaged over about 0.1 eV, so beside a steep edge they take in its tail.", "The empty d shell of Ca is projected on for the shares, and not for the counts.", "The d shells of Ca and Sc are wide enough to take in part of the neighbours' states, so their weight in the filled states and at the Fermi level can be too high."], "caution": "Some of these results are doubtful; see the notes after them.", "structure": {"cell": {"a": 5.276, "c": 24.994}, "sites": [["Ca", "3a", 0, 0, 0], ["Sc", "6c", 0, 0, 0.1455], ["Zn", "3b", 0, 0, 0.5], ["Zn", "6c", 0, 0, 0.3351], ["Zn", "18h", 0.1629, 0.8371, 0.2484]], "relaxed_in": "r²SCAN", "starting_structure": "a calculated one from the Alexandria database"}, "values": {"filled_shells": {"Sc 3d": {"electrons_per_atom": 2.2, "centre_eV": -1.48, "lower_mark_eV": -5.3, "upper_mark_eV": -0.2}, "Zn 3d": {"electrons_per_atom": 10.0, "centre_eV": -7.54, "lower_mark_eV": -8.1, "upper_mark_eV": -7.0}}, "states_at_the_fermi_level_per_eV_per_atom": 0.51, "mean_states_per_eV_per_atom_in_ranges_from_the_fermi_level": {"−1.5 to 0 eV": 0.45, "−0.3 to 0 eV": 0.49, "0 to 0.3 eV": 0.56, "0 to 1.5 eV": 0.44}, "shares_at_the_fermi_level_percent": {"Sc 3d": 50, "Ca 3d": 8, "Zn 3d": 2, "the rest": 41}, "states_at_the_fermi_level_per_eV_per_atom_of_its_element": {"Ca 3d": 0.5, "Sc 3d": 1.53, "Zn 3d": 0.011}}, "ground_state": {"method": "r²SCAN", "program": "our DFT code", "energy_above_hull_meV_per_atom": 0, "magnetic_order": "none"}, "notes_on_the_results": {"notes": ["Within 1.5 eV of the Fermi level the density of states, per eV and atom and averaged over about 0.1 eV, is highest (0.66) at +0.35 eV. It stays above half of that from −1.93 to +0.97 eV, which reaches beyond those 1.5 eV. Within 1.5 eV of the Fermi level it is lowest (0.17) at the upper end of that range.", "The rest of the states lies in shells that aren't named, such as most elements' outer s, or in no orbital, as between the atoms. At the Fermi level it is so large that the named shells are a poor description. Most metals' empty p shells aren't projected on, so their neighbours' counts and shares take in part of that weight."]}, "run_times": {"this_property": ["Our DFT code, r²SCAN single point with density of states, 2 runs (12 atoms, 8×8×8 k-mesh, 15×15×15 k-mesh for the density of states): 32 to 34 s each on 16 vCPUs (AMD EPYC).", "Of these, the runs added for the analysis of the shells (methods run: r²SCAN) used 8.5 vCPU-minutes.", "Of these, the runs added for the analysis of the Fermi level (methods run: r²SCAN) used 9.1 vCPU-minutes.", "A calculation may also rest on runs that weren't added for it."]}}